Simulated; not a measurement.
{"formula": "MgB2O4", "space_group": "Pbcn", "property": "phonon spectrum", "method": {"name": "harmonic phonons by finite displacements in r²SCAN", "program": "The DFT code for the forces and phonopy 4.13 for the interpolation, with our own scripts for the force constants and sums", "known_error": "In our tests of r²SCAN on insulators without moments, the highest optical frequency at Γ, without any longitudinal shift, was typically 1.3% from the measured one (91 crystals) and the entropy at 298 K 1.2% (62), with nine in ten within about 6 and 4%, but one soft polar mode was 30% too low."}, "notes": ["The force constants are from frozen waves at 8 distinct wavevectors, on a superlattice that is at least 8 Å across.", "The LO–TO splitting is from Born charges and ε∞ found by perturbation theory with r²SCAN.", "On a superlattice under 10 Å across the displacements may be off by 5% or more, since it has few of the long waves on which they rest.", "The sums over the modes are given whether or not the crystal survives to each temperature, and leave out anharmonicity and thermal expansion.", "An instability between the calculated wavevectors could be missed, as could a weak one to a uniform strain.", "The Debye temperature is that of a Debye spectrum with the same mean frequency, and can lie far from the usual one, which rests on the sound waves.", "The dispersion's lines are in the reciprocal axes of the conventional cell, and run from Γ up to the wave that doubles the primitive cell. A point with * is interpolated, which is least sure for the lowest branches, and can make a real mode imaginary. At ζ = 0 the longitudinal modes have their shift for that direction. On a superlattice under 10 Å across, a low mode with * can be off by half or more, as one was in our test of HfVGe.", "Wavevectors q are in the reciprocal axes of the conventional cell.", "The remaining notes are on the crystal's structure and ground state.", "The gap in r²SCAN is typically 20 to 30% too narrow, by our tests."], "caution": "The crystal's structure or ground state is in some doubt; see the notes after the results.", "structure": {"cell": {"a": 11.12, "b": 4.31, "c": 5.671}, "sites": [["Mg", "4c", 0, 0.1254, 0.25], ["B", "8d", 0.1915, 0.3235, 0.5919], ["O", "8d", 0.0828, 0.2071, 0.5552], ["O", "8d", 0.2043, 0.3546, 0.1149]], "relaxed_in": "r²SCAN", "starting_structure": "a guess, made by putting other elements into another crystal's structure, and relaxing or resizing it with learned potentials"}, "values": {"has_imaginary_modes": false, "highest_frequency_cm-1": 1595, "optical_frequencies_at_gamma_cm-1": [90, 96, 107, 111, 123, 155, 162, 163, 172, 181, 195, 195, 200, 211, 213, 226, 230, 232, 237, 244, 267, 269, 272, 294, 308, 311, 335, 365, 366, 369, 380, 390, 397, 415, 422, 424, 430, 460, 465, 472, 474, 631, 644, 650, 651, 658, 661, 662, 662, 665, 666, 721, 723, 730, 736, 737, 738, 739, 739, 773, 778, 1076, 1078, 1081, 1084, 1145, 1145, 1149, 1149, 1195, 1198, 1212, 1214, 1398, 1409, 1427, 1441, 1450, 1496, 1497, 1595], "frequencies_at_zone_boundary_cm-1": {"q = (1/2, 0, 0)": [43, 43, 50, 50, 90, 90, 124, 124, 166, 166, 171, 171, 191, 191, 192, 192, 205, 205, 227, 227, 235, 235, 253, 253, 301, 301, 305, 305, 337, 337, 358, 358, 384, 384, 397, 397, 422, 422, 425, 425, 470, 470, 473, 473, 641, 641, 648, 648, 661, 661, 661, 661, 666, 666, 722, 722, 733, 733, 738, 738, 739, 739, 775, 775, 1079, 1079, 1081, 1081, 1145, 1145, 1149, 1149, 1196, 1196, 1214, 1214, 1411, 1411, 1447, 1447, 1497, 1497, 1595, 1595], "q = (0, 0, 1/2)": [54, 54, 71, 71, 119, 119, 143, 143, 166, 166, 181, 181, 192, 192, 198, 198, 211, 211, 225, 225, 234, 234, 235, 235, 300, 300, 302, 302, 319, 319, 342, 342, 344, 344, 378, 378, 405, 405, 432, 432, 483, 483, 500, 500, 639, 639, 655, 655, 661, 661, 663, 663, 721, 721, 730, 730, 730, 730, 735, 735, 763, 763, 778, 778, 1078, 1078, 1084, 1084, 1147, 1147, 1147, 1147, 1205, 1205, 1208, 1208, 1401, 1401, 1457, 1457, 1477, 1477, 1492, 1492], "q = (1/2, 0, 1/2)": [66, 66, 66, 66, 119, 119, 119, 119, 187, 187, 187, 187, 190, 190, 190, 190, 225, 225, 225, 225, 235, 235, 235, 235, 294, 294, 294, 294, 328, 328, 328, 328, 364, 364, 364, 364, 420, 420, 420, 420, 491, 491, 491, 491, 647, 647, 647, 647, 662, 662, 662, 662, 727, 727, 727, 727, 732, 732, 732, 732, 765, 765, 765, 765, 1081, 1081, 1081, 1081, 1147, 1147, 1147, 1147, 1207, 1207, 1207, 1207, 1438, 1438, 1438, 1438, 1481, 1481, 1481, 1481], "q = (1/2, 1/2, 0)": [84, 84, 87, 87, 140, 140, 161, 161, 172, 172, 185, 185, 197, 197, 201, 201, 208, 208, 217, 217, 250, 250, 261, 261, 308, 308, 339, 339, 368, 368, 385, 385, 427, 427, 439, 439, 479, 479, 495, 495, 521, 521, 522, 522, 538, 538, 539, 539, 549, 549, 557, 557, 658, 658, 660, 660, 730, 730, 730, 730, 898, 898, 910, 910, 917, 917, 923, 923, 1235, 1235, 1237, 1237, 1299, 1299, 1319, 1319, 1434, 1434, 1452, 1452, 1458, 1458, 1506, 1506], "q = (0, 1/2, 0)": [90, 90, 92, 92, 126, 126, 139, 139, 166, 166, 188, 188, 198, 198, 206, 206, 228, 228, 230, 230, 242, 242, 269, 269, 292, 292, 339, 339, 370, 370, 387, 387, 421, 421, 435, 435, 488, 488, 498, 498, 519, 519, 521, 521, 538, 538, 543, 543, 548, 548, 552, 552, 658, 658, 660, 660, 730, 730, 731, 731, 901, 901, 903, 903, 922, 922, 922, 922, 1235, 1235, 1236, 1236, 1293, 1293, 1328, 1328, 1434, 1434, 1447, 1447, 1460, 1460, 1506, 1506], "q = (0, 1/2, 1/2)": [113, 113, 113, 113, 150, 150, 150, 150, 169, 169, 169, 169, 197, 197, 197, 197, 231, 231, 231, 231, 264, 264, 264, 264, 294, 294, 294, 294, 360, 360, 360, 360, 453, 453, 453, 453, 487, 487, 487, 487, 526, 526, 526, 526, 540, 540, 540, 540, 550, 550, 550, 550, 699, 699, 699, 699, 701, 701, 701, 701, 908, 908, 908, 908, 919, 919, 919, 919, 1263, 1263, 1263, 1263, 1277, 1277, 1277, 1277, 1442, 1442, 1442, 1442, 1474, 1474, 1474, 1474], "q = (1/2, 1/2, 1/2)": [119, 119, 119, 119, 160, 160, 160, 160, 169, 169, 169, 169, 192, 192, 192, 192, 218, 218, 218, 218, 259, 259, 259, 259, 303, 303, 303, 303, 363, 363, 363, 363, 446, 446, 446, 446, 495, 495, 495, 495, 523, 523, 523, 523, 541, 541, 541, 541, 548, 548, 548, 548, 699, 699, 699, 699, 701, 701, 701, 701, 908, 908, 908, 908, 918, 918, 918, 918, 1264, 1264, 1264, 1264, 1276, 1276, 1276, 1276, 1442, 1442, 1442, 1442, 1474, 1474, 1474, 1474]}, "dispersion_cm-1": {"(ζ, 0, 0)": {"ζ = 0": [0, 0, 0, 92, 96, 107, 111, 123, 155, 162, 163, 172, 181, 195, 195, 200, 213, 226, 226, 230, 232, 237, 244, 267, 269, 294, 308, 311, 335, 336, 365, 366, 369, 380, 397, 415, 417, 422, 424, 430, 465, 472, 474, 474, 631, 644, 650, 651, 661, 661, 662, 662, 665, 666, 721, 723, 730, 736, 737, 738, 739, 740, 773, 778, 1077, 1078, 1081, 1084, 1145, 1145, 1149, 1149, 1195, 1198, 1212, 1216, 1398, 1427, 1441, 1450, 1496, 1497, 1595, 1595], "ζ = 1/4*": [22, 23, 41, 74, 83, 107, 113, 137, 148, 159, 172, 179, 183, 192, 193, 197, 210, 215, 227, 228, 233, 237, 246, 263, 282, 296, 304, 321, 324, 346, 353, 364, 381, 382, 392, 410, 420, 422, 423, 429, 467, 472, 473, 474, 634, 646, 647, 650, 661, 661, 661, 662, 665, 666, 721, 723, 731, 735, 737, 738, 739, 740, 774, 777, 1078, 1079, 1081, 1083, 1145, 1145, 1149, 1149, 1195, 1198, 1213, 1215, 1401, 1421, 1444, 1449, 1496, 1497, 1595, 1595], "ζ = 1/2": [43, 43, 50, 50, 90, 90, 124, 124, 166, 166, 171, 171, 191, 191, 192, 192, 205, 205, 227, 227, 235, 235, 253, 253, 301, 301, 305, 305, 337, 337, 358, 358, 384, 384, 397, 397, 422, 422, 425, 425, 470, 470, 473, 473, 641, 641, 648, 648, 661, 661, 661, 661, 666, 666, 722, 722, 733, 733, 738, 738, 739, 739, 775, 775, 1079, 1079, 1081, 1081, 1145, 1145, 1149, 1149, 1196, 1196, 1214, 1214, 1411, 1411, 1447, 1447, 1497, 1497, 1595, 1595]}, "(0, ζ, 0)": {"ζ = 0": [0, 0, 0, 90, 96, 107, 111, 123, 155, 162, 163, 172, 181, 195, 195, 200, 211, 213, 226, 230, 232, 237, 244, 267, 272, 294, 302, 311, 328, 335, 365, 366, 369, 380, 390, 397, 420, 422, 424, 430, 460, 465, 472, 474, 644, 650, 651, 658, 661, 661, 662, 662, 665, 666, 721, 728, 730, 736, 737, 738, 739, 739, 773, 778, 1076, 1078, 1081, 1084, 1145, 1149, 1149, 1195, 1198, 1212, 1214, 1338, 1398, 1409, 1427, 1450, 1496, 1497, 1500, 1595], "ζ = 1/4*": [45, 47, 97, 108, 118, 129, 130, 157, 169, 175, 184, 185, 193, 193, 210, 212, 214, 223, 223, 226, 235, 250, 256, 265, 267, 323, 329, 346, 352, 353, 369, 375, 379, 382, 385, 407, 409, 435, 444, 455, 463, 472, 475, 482, 576, 584, 597, 598, 644, 646, 657, 657, 657, 664, 684, 691, 710, 710, 749, 750, 797, 813, 821, 831, 996, 1001, 1017, 1021, 1185, 1185, 1229, 1229, 1230, 1280, 1286, 1336, 1410, 1419, 1427, 1443, 1485, 1492, 1499, 1545], "ζ = 1/2": [90, 90, 92, 92, 126, 126, 139, 139, 166, 166, 188, 188, 198, 198, 206, 206, 228, 228, 230, 230, 242, 242, 269, 269, 292, 292, 339, 339, 370, 370, 387, 387, 421, 421, 435, 435, 488, 488, 498, 498, 519, 519, 521, 521, 538, 538, 543, 543, 548, 548, 552, 552, 658, 658, 660, 660, 730, 730, 731, 731, 901, 901, 903, 903, 922, 922, 922, 922, 1235, 1235, 1236, 1236, 1293, 1293, 1328, 1328, 1434, 1434, 1447, 1447, 1460, 1460, 1506, 1506]}, "(0, 0, ζ)": {"ζ = 0": [0, 0, 0, 90, 96, 109, 111, 123, 155, 162, 172, 173, 181, 195, 195, 200, 211, 213, 226, 230, 232, 237, 244, 269, 269, 272, 294, 308, 311, 335, 365, 366, 369, 380, 390, 409, 415, 422, 424, 430, 460, 472, 474, 481, 631, 649, 650, 651, 658, 662, 662, 665, 666, 721, 723, 730, 736, 737, 737, 739, 739, 773, 778, 789, 1076, 1078, 1081, 1084, 1145, 1145, 1149, 1149, 1195, 1198, 1212, 1214, 1398, 1409, 1427, 1441, 1450, 1496, 1503, 1595], "ζ = 1/4*": [15, 40, 80, 95, 105, 109, 122, 127, 154, 163, 172, 178, 188, 191, 194, 197, 209, 216, 228, 229, 231, 234, 240, 261, 277, 280, 300, 315, 316, 330, 351, 356, 356, 379, 383, 383, 396, 413, 431, 432, 471, 480, 489, 492, 633, 645, 652, 657, 659, 662, 663, 665, 685, 724, 726, 732, 732, 733, 735, 739, 748, 773, 776, 786, 1077, 1078, 1082, 1084, 1146, 1146, 1148, 1148, 1198, 1201, 1211, 1212, 1397, 1407, 1443, 1446, 1458, 1482, 1495, 1557], "ζ = 1/2": [54, 54, 71, 71, 119, 119, 143, 143, 166, 166, 181, 181, 192, 192, 198, 198, 211, 211, 225, 225, 234, 234, 235, 235, 300, 300, 302, 302, 319, 319, 342, 342, 344, 344, 378, 378, 405, 405, 432, 432, 483, 483, 500, 500, 639, 639, 655, 655, 661, 661, 663, 663, 721, 721, 730, 730, 730, 730, 735, 735, 763, 763, 778, 778, 1078, 1078, 1084, 1084, 1147, 1147, 1147, 1147, 1205, 1205, 1208, 1208, 1401, 1401, 1457, 1457, 1477, 1477, 1492, 1492]}}, "density_of_states": {"bin_width_cm-1": 100, "percent_of_modes": [3, 14, 14, 10, 10, 5, 9, 8, 3, 2, 3, 2, 7, 1, 8, 1]}, "mean_frequency_cm-1": 615, "mean_frequency_by_element_cm-1": {"Mg": 295, "B": 912, "O": 547}, "debye_temperature_of_the_mean_frequency_K": 1180, "widest_gap_cm-1": 61, "branch_groups": [{"branches": 68, "range_cm-1": [0, 1084], "kinetic_energy_percent": {"O": 63, "B": 20, "Mg": 18}}, {"branches": 8, "range_cm-1": [1145, 1338], "kinetic_energy_percent": {"B": 62, "O": 38}}, {"branches": 8, "range_cm-1": [1397, 1595], "kinetic_energy_percent": {"B": 71, "O": 29}}], "zero_point_energy_meV_per_atom": 114.4, "vibrational_free_energy_meV_per_atom": {"50 K": 114, "100 K": 113, "200 K": 108, "298 K": 97, "600 K": 36, "1000 K": -92}, "vibrational_entropy_J_per_K_mol_atoms": {"50 K": 0.7, "100 K": 2.8, "200 K": 8.1, "298 K": 13.0, "600 K": 25.1, "1000 K": 36.1}, "isochoric_heat_capacity_J_per_K_mol_atoms": {"50 K": 1.6, "100 K": 5.0, "200 K": 10.5, "298 K": 14.2, "600 K": 20.1, "1000 K": 22.8}, "isochoric_specific_heat_at_298_K_J_per_g_K": 0.902, "mean_on_site_force_constant_N_per_m": {"Mg": 159, "B": 653, "O": 417}, "rms_displacement_along_one_axis_at_298_K_Å": {"Mg": 0.103, "B": 0.087, "O": 0.098}, "rms_displacement_along_one_axis_at_0_K_Å": {"Mg": 0.057, "B": 0.054, "O": 0.058}, "rms_displacement_by_axis_at_298_K_Å": {"Mg": {"a": 0.118, "b": 0.1, "c": 0.089}, "B": {"a": 0.087, "b": 0.076, "c": 0.096}, "O": {"a": 0.092, "b": 0.086, "c": 0.114}}}, "ground_state": {"method": "r²SCAN", "program": "dft", "energy_above_hull_meV_per_atom": 69, "magnetic_order": "none"}, "notes_on_the_results": {"notes": ["The optical frequencies at Γ are without the shift of the longitudinal modes, which takes none above the highest.", "The zone's boundary is listed only where a wave doubles the cell. The softest mode there has 59% of its kinetic energy on O, 22% on Mg and 19% on B, and moves the atoms mostly along c.", "The remaining notes are on the crystal's structure and ground state.", "Another structure of this formula, one from OQMD in space group C2/c, lies 36 meV per atom below the crystal."]}, "run_times": {"this_property": ["r²SCAN single point (28 atoms, 48 k-points): 15 s on 4 vCPUs (AMD EPYC).", "r²SCAN single point, 99 runs: from 5 s (28 atoms, 48 k-points) to 46 s (56 atoms, 24 k-points) on 16 vCPUs, summing to 23 min.", "r²SCAN DFPT permittivity and Born charges with their ground state (28 atoms, 32 k-points, further k-points of its own for the field's response): 11 s on 16 vCPUs (AMD EPYC).", "phonopy, phonon spectrum and thermal properties from given force constants (28 atoms): 6 s on 4 vCPUs (AMD EPYC).", "phonopy, phonon density of states from given force constants (28 atoms): 3 s on 4 vCPUs (AMD EPYC).", "phonopy, phonon dispersion from given force constants (28 atoms): 2 s on 4 vCPUs (AMD EPYC).", "Together these used 6.1 vCPU-hours."]}}